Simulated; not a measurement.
{"formula": "Ti3C2", "space_group": "C2/m", "property": "electric field gradients and quadrupole couplings", "method": {"name": "r²SCAN", "program": "dft", "known_error": "In our tests on 74 crystals, 83 quadrupole couplings of various elements lay typically 10% from the measured ones, and within 25% four times in five, though small ones can be far off."}, "notes": ["The gradients are for atoms at rest. Vzz is the tensor's principal value of largest size. A coupling is the size of eQVzz/h, for the isotope's tabulated quadrupole moment Q (Stone, IAEA, INDC(NDS)-0833, 2021). A site's number counts its element's sites in the structure's order.", "At C1, C2 and C3, a coarser mesh of k-points may change the gradient by up to a quarter, or by 0.04 × 10²¹ V/m² where it is small."], "caution": "Some of these results are doubtful; see the notes after them.", "values": {"sites": {"Ti1": {"Vzz_1e21_V_per_m2": -4.27, "asymmetry": 0.03, "Vzz_axis": "towards a neighbouring C", "isotope": "49Ti", "quadrupole_coupling_size_MHz": 25.5, "highest_NQR_line_MHz": 5.46}, "Ti2": {"Vzz_1e21_V_per_m2": -4.19, "asymmetry": 0.21, "Vzz_axis": "towards a neighbouring C", "isotope": "49Ti", "quadrupole_coupling_size_MHz": 25.0, "highest_NQR_line_MHz": 5.34}, "C1": {"Vzz_1e21_V_per_m2": 1.07, "asymmetry": 0.01}, "C2": {"Vzz_1e21_V_per_m2": -0.47, "asymmetry": 0.36}, "C3": {"Vzz_1e21_V_per_m2": -0.51, "asymmetry": 0.92}}}, "structure": {"cell": {"a": 5.311, "b": 9.175, "c": 5.29, "beta": 109.83}, "sites": [["Ti", "4i", 0.2658, 0, 0.7571], ["Ti", "8j", 0.2473, 0.3401, 0.7666], ["C", "2a", 0, 0, 0], ["C", "2d", 0, 0.5, 0.5], ["C", "4g", 0, 0.3325, 0]], "relaxed_in": "r²SCAN", "starting_structure": "a calculated one from the Open Quantum Materials Database"}, "ground_state": {"method": "r²SCAN", "program": "dft", "energy_above_hull_meV_per_atom": 0, "magnetic_order": "none"}, "notes_on_the_results": {"notes": ["Where the asymmetry is near 1, Vzz's sign and axis say little."]}, "run_times": {"this_property": ["r²SCAN single point with electric field gradients, 2 runs (10 atoms): 16 s (12×12×12 k-mesh) and 31 s (3,402 k-points) on 16 vCPUs (AMD EPYC)."]}}